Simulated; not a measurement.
{"formula": "BaCa2Zn2Ge2", "space_group": "R-3m", "property": "orbital make-up of the electronic states", "method": {"name": "r²SCAN, with Löwdin's projections of the states", "program": "our DFT code", "known_error": "In our tests on 61 crystals, our DFT code and VASP agreed within 0.05 eV on a centre and 1 point on a share nine times in ten, but another choice of orbitals often changes a share by 10 to 60% of itself, and typically moves a centre by 0.1 eV, or by 0.3 for an early metal's d and 0.7 for a metal's p."}, "notes": ["Our DFT code projects the states on free atoms' orbitals, made orthogonal by Löwdin's method, and our own script averages over energy, so counts and shares are approximate.", "A shell's centre is the mean energy of the middle 80% of its filled states, over all its element's atoms, and its marks are the means around their 10% and 90% points. Its count includes its share of the bonds, so a formally empty shell has one too.", "In our tests against measurement (in arXiv:1505.05245 and arXiv:2007.11150), r²SCAN put the d states of Zn and Cd 1.6 to 3.2 eV too high.", "Energies are from the Fermi level, and states are counted down to −17 eV. A shell may have gaps between its marks, so its centre is a mean and needn't be a level. Weight in a distant band can pull a mark far out, and the centre too.", "Densities of states are of both spins, and are converged to about 5%, except beside narrow peaks and in dips. Those at the Fermi level are averaged over about 0.1 eV, so beside a steep edge they take in its tail.", "The rest of the states lies in shells that aren't named, such as most elements' outer s, or in no orbital, as between the atoms. Most metals' empty p shells aren't projected on, so their neighbours' counts and shares take in part of that weight.", "The empty d shells of Ba and Ca are projected on for the shares, and not for the counts.", "The d shells of Ba and Ca are wide enough to take in part of the neighbours' states, so their weight at the Fermi level can be too high.", "These states are calculated without spin–orbit coupling, which would split Ba 5p."], "values": {"filled_shells": {"Ba 5p": {"electrons_per_atom": 6.0, "centre_eV": -14.36, "lower_mark_eV": -14.5, "upper_mark_eV": -14.1}, "Zn 3d": {"electrons_per_atom": 10.0, "centre_eV": -8.06, "lower_mark_eV": -8.2, "upper_mark_eV": -7.8}, "Ge 4s": {"electrons_per_atom": 1.7, "centre_eV": -8.98, "lower_mark_eV": -9.9, "upper_mark_eV": -5.1}, "Ge 4p": {"electrons_per_atom": 4.2, "centre_eV": -2.74, "lower_mark_eV": -5.5, "upper_mark_eV": -1.6}}, "states_at_the_fermi_level_per_eV_per_atom": 0.36, "mean_states_per_eV_per_atom_in_ranges_from_the_fermi_level": {"−1.5 to 0 eV": 0.2, "−0.3 to 0 eV": 0.28, "0 to 0.3 eV": 0.45, "0 to 1.5 eV": 0.62}, "shares_at_the_fermi_level_percent": {"Ba 5d": 39, "Ca 3d": 22, "Ge 4p": 14, "Ge 4s": 3, "Zn 3d": 1, "the rest": 21}, "states_at_the_fermi_level_per_eV_per_atom_of_its_element": {"Ba 5d": 0.98, "Ca 3d": 0.28, "Zn 3d": 0.009, "Ge 4s": 0.039, "Ge 4p": 0.17}}, "structure": {"cell": {"a": 4.537, "c": 29.48}, "sites": [["Ba", "3a", 0, 0, 0], ["Ca", "6c", 0, 0, 0.1346], ["Zn", "6c", 0, 0, 0.4214], ["Ge", "6c", 0, 0, 0.2513]], "relaxed_in": "r²SCAN", "starting_structure": "a calculated one from the Alexandria database"}, "ground_state": {"method": "r²SCAN", "program": "our DFT code", "energy_above_hull_meV_per_atom": 122, "magnetic_order": "none"}, "notes_on_the_results": {"notes": ["Within 1.5 eV of the Fermi level the density of states, per eV and atom and averaged over about 0.1 eV, is highest (0.76) at +1.10 eV. Within 1.5 eV of the Fermi level it is lowest (0.087) at −1.35 eV."]}, "run_times": {"this_property": ["Our DFT code, r²SCAN single point with density of states, 2 runs (7 atoms, 9×9×9 k-mesh, 17×17×17 k-mesh for the density of states): 15 to 20 s each on 16 vCPUs (AMD EPYC).", "Of these, the runs added for the analysis of the shells (methods run: r²SCAN) used 5.3 vCPU-minutes.", "Of these, the runs added for the analysis of the Fermi level (methods run: r²SCAN) used 4.0 vCPU-minutes.", "A calculation may also rest on runs that weren't added for it."]}}